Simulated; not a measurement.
{"material": "amorphous SiO₂/largely crystalline HfO₂ with an oxide layer of 75% Tc and 25% Nb", "family": "dipole layers between amorphous silica and largely crystalline hafnia", "design": {"dopant": "Nb", "codopant": "Tc", "share": 75}, "added_cations_1e14_per_cm2": {"Nb": 1.81, "Tc": 5.44}, "method": "Learned potentials made this structure. NEP89 quenched the two films, and PET-MAD relaxed them, and then, with every mass set to 25 u, melted the middle of the stack at 5000 K, held it at 3200 K for 4.5 ps, cooled it to 1400 K in 9 ps and then to 100 K, and relaxed it. r²SCAN at 500 eV (PAW, Γ point, dipole correction) then relaxed it for up to 12 steps, towards 0.12 eV/Å. Atoms tagged 0 stayed where the potentials put them, and those tagged 2 moved as one body. The undoped stacks' and crystalline oxides' values were calculated beforehand in the DFT code, with the same PAW files. A threshold shift is the vacuum step of a blank, which is the same stack with a layer of HfO₂, less this stack's. In trials with Tc alone, no chain of bonds joined the silica to the hafnia in 8 of 11 cells. The shift of such a cell is that of two separate faces with the oxide between them, and not of a bonded gate stack.", "check_against_measurements": "This method missed its check: for six elements, differences between mean shifts were 0.32 V off, where 0.25 was allowed and predicting no change gives 0.44. That supports a large change's direction, and not its size. The other quantities are unchecked. No measured shift was compared for Nb. No measured shift was compared for Tc.", "limits": "There is no silicon channel, gate metal or fixed charge, and the layer was put at the interface by hand. The potentials have no explicit long-range electrostatics. PET-MAD's energies favour large dipoles more than r²SCAN's do, so it probably exaggerates differences between layers. The slab's free faces can set its gap. The melt's height is fixed by an assumed volume for each oxide, which the added thickness mostly repeats.", "note": "This is one small glass. Its step scatters from glass to glass by 0.6 to 1.2 V, depending on the layer, so only the mean of many is a prediction. A state's shares are as the DFT code divides it among the atoms, and another division would give other shares.", "zero_of_the_shifts": "The blank only adds HfO₂ to HfO₂, which should shift nothing, yet its vacuum step lies 0.26 ± 0.05 V from that of the stack with no layer, for an unknown cause. So the zero of these shifts is unsure by about that much, and those from the blank were mostly more negative than the measured ones.", "r2SCAN": {"vacuum_step_hafnia_less_silica_eV": -1.125, "slab_gap_eV": 1.569, "highest_filled_state_shares": {"O": 0.95, "Si": 0.0, "Hf": 0.04, "Tc": 0.0, "Nb": 0.0}, "lowest_empty_state_shares": {"O": 0.49, "Si": 0.01, "Hf": 0.01, "Tc": 0.48, "Nb": 0.02}, "threshold_shift_V": 0.159, "largest_force_left_eV_per_angstrom": 0.424, "dopants": {"Nb": {"effective_coordination_number": 4.76, "oxygen_bond_angstrom": 1.926, "share_of_its_oxygens_on_Si": 0.27, "share_of_its_oxygens_on_Hf": 0.36}, "Tc": {"effective_coordination_number": 3.86, "oxygen_bond_angstrom": 1.722, "share_of_its_oxygens_on_Si": 0.12, "share_of_its_oxygens_on_Hf": 0.25}}, "Si_O_Si_bridges": 45, "oxygens_on_one_Si": 6, "O_O_bonds": 0}, "HSE06_on_that_structure": {"vacuum_step_hafnia_less_silica_eV": -1.16, "slab_gap_eV": 2.483}, "structure_from_the_learned_potentials": {"cell_angstrom": [10.5, 10.5, 32.0], "elements": "O Si Si Si O O O Si O O O O O O O Si O O Si Si O O Si O O Si O O Si O Si O Si O Si O O O Si O O O O O Si Si O O O Si O O O O Si O O Si O O O O O Si O Si O Si Si Si O O O O Hf O O O Hf Hf O Hf O Hf Hf O O Hf O O O O Hf O O O O Hf Hf O O O Hf O O Hf O O O O Hf O Hf Hf O O Hf Hf Hf O O O O O O O O O Hf O O Hf Hf Hf Hf O O O O Hf O O O O Tc Tc O O Tc O O O O O O O O O O O Nb O O O O O O Tc Nb O O O O O Tc O Tc O", "tags": "0001010110010101001110110111000101111000000100001001010101111010110001011212121111122222121211121222222211212221121212112122121111212212112221111111111111111111111111111111111111", "positions_angstrom": [[7.743, 0.365, 5.656], [9.655, 6.299, 8.275], [7.18, 1.645, 6.531], [8.42, 6.388, 11.112], [1.966, 5.513, 5.858], [2.765, 3.808, 9.814], [10.245, 7.582, 7.49], [1.363, 9.335, 10.223], [1.44, 0.318, 10.944], [6.762, 8.245, 5.461], [7.498, 1.3, 8.109], [9.46, 1.104, 10.124], [8.402, 5.485, 7.624], [5.983, 9.913, 12.567], [0.429, 5.288, 8.196], [10.227, 0.089, 13.458], [3.124, 0.401, 6.882], [3.268, 7.054, 7.62], [1.666, 8.183, 12.908], [3.005, 4.209, 11.352], [7.051, 5.499, 10.934], [9.973, 4.476, 5.904], [5.471, 5.895, 11.132], [5.387, 7.062, 12.221], [5.882, 6.712, 7.449], [0.564, 5.498, 12.565], [8.002, 7.783, 11.799], [7.506, 9.978, 10.14], [1.796, 0.036, 7.752], [5.55, 1.588, 6.332], [4.544, 6.226, 8.207], [10.213, 9.156, 10.116], [3.195, 3.532, 8.299], [9.131, 6.706, 9.708], [1.073, 2.79, 12.619], [0.519, 1.495, 13.396], [0.506, 4.097, 13.397], [1.057, 1.199, 8.647], [6.973, 10.341, 8.658], [4.412, 6.795, 5.322], [4.245, 4.676, 7.824], [9.366, 8.758, 5.47], [4.045, 2.17, 8.407], [4.541, 4.645, 11.597], [7.913, 9.271, 6.05], [8.308, 4.665, 6.227], [7.144, 5.593, 5.423], [2.264, 9.379, 8.798], [2.682, 2.994, 12.419], [2.872, 6.86, 6.042], [5.365, 10.351, 8.3], [4.781, 6.445, 9.769], [7.734, 9.245, 7.699], [1.881, 8.245, 11.292], [6.051, 6.814, 5.837], [0.568, 2.782, 11.053], [7.751, 3.126, 6.201], [9.027, 10.155, 10.697], [0.767, 9.388, 13.47], [3.117, 8.391, 13.557], [0.926, 6.836, 13.409], [1.903, 3.441, 7.287], [9.584, 5.626, 11.944], [0.908, 4.65, 6.764], [1.868, 5.358, 11.591], [3.969, 8.569, 14.886], [0.64, 10.018, 6.781], [0.274, 8.526, 6.29], [4.538, 0.976, 7.45], [0.533, 1.449, 10.15], [1.712, 7.989, 5.652], [9.097, 10.334, 12.336], [0.463, 7.499, 23.028], [2.125, 5.745, 24.857], [10.176, 2.411, 22.521], [10.098, 2.25, 24.65], [9.02, 2.162, 18.669], [2.126, 9.246, 24.86], [4.516, 2.219, 22.657], [4.886, 5.792, 22.501], [0.169, 10.457, 20.383], [2.255, 4.104, 21.259], [3.254, 0.644, 22.647], [3.592, 9.244, 26.257], [6.256, 0.501, 25.155], [7.371, 2.253, 24.858], [4.843, 5.751, 24.673], [6.256, 7.499, 25.156], [8.611, 9.506, 21.53], [4.886, 0.498, 26.63], [3.86, 5.198, 20.378], [7.702, 4.002, 26.674], [10.219, 5.697, 22.457], [7.003, 5.882, 15.482], [3.473, 2.391, 20.794], [7.368, 9.251, 24.86], [6.118, 3.992, 23.065], [3.591, 2.244, 26.257], [8.848, 2.25, 26.238], [10.14, 7.5, 26.605], [7.7, 0.502, 26.673], [10.097, 5.749, 24.65], [3.59, 5.745, 26.255], [4.843, 9.25, 24.674], [3.382, 7.034, 22.686], [6.546, 9.363, 21.808], [2.443, 7.494, 26.673], [4.424, 3.265, 18.501], [2.444, 3.995, 26.673], [4.887, 7.496, 26.63], [1.012, 0.495, 25.138], [6.079, 7.576, 22.949], [7.345, 3.601, 21.432], [1.011, 3.995, 25.135], [2.801, 7.99, 18.854], [2.443, 0.494, 26.678], [2.152, 0.665, 20.81], [8.848, 5.749, 26.238], [8.732, 0.432, 19.923], [8.639, 6.613, 21.538], [10.142, 3.996, 26.606], [0.999, 2.456, 20.988], [10.139, 0.499, 26.606], [4.887, 3.998, 26.631], [6.732, 0.123, 19.978], [4.844, 2.252, 24.674], [0.503, 0.581, 23.034], [5.583, 0.914, 17.482], [10.496, 9.306, 22.268], [0.944, 4.013, 23.022], [2.126, 2.243, 24.859], [5.039, 1.488, 19.494], [1.011, 7.496, 25.135], [8.847, 9.249, 26.238], [3.603, 8.981, 22.754], [7.37, 5.75, 24.858], [1.769, 5.792, 17.661], [0.921, 5.518, 20.93], [7.701, 7.499, 26.672], [6.256, 4.0, 25.156], [10.096, 9.249, 24.65], [7.968, 8.421, 14.467], [6.09, 0.352, 23.06], [9.292, 7.308, 19.028], [3.018, 6.894, 17.625], [5.196, 0.937, 15.794], [8.676, 4.643, 20.024], [7.411, 3.413, 16.832], [7.707, 7.356, 15.907], [6.626, 0.716, 14.967], [3.409, 0.374, 19.33], [3.949, 10.137, 15.415], [3.592, 4.091, 22.765], [8.629, 1.881, 21.326], [6.867, 8.156, 17.146], [6.708, 3.268, 19.354], [0.717, 1.209, 17.027], [5.873, 2.176, 21.261], [6.854, 7.77, 20.065], [6.25, 5.323, 20.892], [6.558, 8.364, 13.015], [0.844, 9.064, 16.654], [1.93, 9.24, 21.651], [7.131, 5.596, 18.438], [9.579, 0.103, 14.993], [3.14, 7.701, 16.014], [4.695, 9.217, 21.205], [8.37, 3.73, 18.183], [5.277, 4.735, 19.162], [4.56, 6.062, 17.819], [5.456, 8.092, 14.722], [9.279, 7.063, 16.432], [8.916, 4.048, 22.666], [4.555, 2.415, 15.385], [10.299, 10.368, 16.65], [9.096, 10.137, 17.883], [8.046, 6.554, 19.831], [9.672, 4.589, 17.579]]}, "structure_after_r2SCAN": {"cell_angstrom": [10.5, 10.5, 32.0], "elements": "O Si Si Si O O O Si O O O O O O O Si O O Si Si O O Si O O Si O O Si O Si O Si O Si O O O Si O O O O O Si Si O O O Si O O O O Si O O Si O O O O O Si O Si O Si Si Si O O O O Hf O O O Hf Hf O Hf O Hf Hf O O Hf O O O O Hf O O O O Hf Hf O O O Hf O O Hf O O O O Hf O Hf Hf O O Hf Hf Hf O O O O O O O O O Hf O O Hf Hf Hf Hf O O O O Hf O O O O Tc Tc O O Tc O O O O O O O O O O O Nb O O O O O O Tc Nb O O O O O Tc O Tc O", "tags": "0001010110010101001110110111000101111000000100001001010101111010110001011212121111122222121211121222222211212221121212112122121111212212112221111111111111111111111111111111111111", "positions_angstrom": [[7.743, 0.365, 5.656], [9.655, 6.299, 8.275], [7.18, 1.645, 6.531], [8.425, 6.392, 11.103], [1.966, 5.513, 5.858], [2.769, 3.819, 9.814], [10.245, 7.582, 7.49], [1.42, 9.346, 10.262], [1.491, 0.344, 10.942], [6.762, 8.245, 5.461], [7.498, 1.3, 8.109], [9.486, 1.073, 10.166], [8.402, 5.485, 7.624], [6.054, 9.878, 12.71], [0.429, 5.288, 8.196], [10.292, 0.087, 13.507], [3.124, 0.401, 6.882], [3.268, 7.054, 7.62], [1.731, 8.194, 12.962], [3.012, 4.226, 11.348], [7.049, 5.516, 10.921], [9.973, 4.476, 5.904], [5.472, 5.921, 11.127], [5.407, 7.077, 12.232], [5.882, 6.712, 7.449], [0.564, 5.517, 12.543], [8.026, 7.78, 11.82], [7.537, 9.969, 10.141], [1.796, 0.036, 7.752], [5.55, 1.588, 6.332], [4.544, 6.226, 8.207], [10.269, 9.13, 10.198], [3.195, 3.532, 8.299], [9.127, 6.725, 9.7], [1.069, 2.811, 12.609], [0.537, 1.516, 13.398], [0.516, 4.124, 13.386], [1.057, 1.199, 8.647], [6.973, 10.341, 8.658], [4.412, 6.795, 5.322], [4.245, 4.676, 7.824], [9.366, 8.758, 5.47], [4.045, 2.17, 8.407], [4.547, 4.669, 11.598], [7.913, 9.271, 6.05], [8.308, 4.665, 6.227], [7.144, 5.593, 5.423], [2.264, 9.379, 8.798], [2.678, 3.016, 12.411], [2.872, 6.86, 6.042], [5.365, 10.351, 8.3], [4.779, 6.467, 9.768], [7.734, 9.245, 7.699], [2.007, 8.309, 11.357], [6.051, 6.814, 5.837], [0.565, 2.793, 11.044], [7.751, 3.126, 6.201], [9.054, 10.125, 10.743], [0.9, 9.447, 13.511], [3.135, 8.238, 13.751], [0.881, 6.877, 13.365], [1.903, 3.441, 7.287], [9.584, 5.608, 11.915], [0.908, 4.65, 6.764], [1.884, 5.384, 11.591], [4.077, 8.441, 15.017], [0.64, 10.018, 6.781], [0.274, 8.526, 6.29], [4.538, 0.976, 7.45], [0.551, 1.445, 10.157], [1.712, 7.989, 5.652], [9.159, 10.297, 12.39], [0.584, 7.153, 23.323], [2.265, 5.385, 25.17], [10.297, 2.05, 22.824], [10.238, 1.89, 24.963], [8.998, 1.901, 18.922], [2.266, 8.885, 25.173], [4.685, 1.853, 22.975], [5.028, 5.447, 22.82], [0.309, 10.122, 20.663], [2.398, 3.72, 21.617], [3.382, 0.3, 22.977], [3.731, 8.884, 26.57], [6.396, 0.141, 25.468], [7.511, 1.892, 25.171], [4.983, 5.39, 24.986], [6.396, 7.139, 25.469], [8.742, 9.18, 21.78], [5.026, 0.138, 26.943], [3.995, 4.872, 20.782], [7.842, 3.641, 26.987], [10.374, 5.351, 22.758], [7.914, 5.888, 15.762], [3.63, 2.036, 21.117], [7.508, 8.89, 25.173], [6.268, 3.63, 23.354], [3.731, 1.884, 26.57], [8.988, 1.889, 26.551], [10.28, 7.139, 26.918], [7.84, 0.142, 26.986], [10.237, 5.388, 24.963], [3.73, 5.384, 26.568], [4.983, 8.89, 24.987], [3.544, 6.7, 23.035], [6.685, 9.02, 22.102], [2.583, 7.134, 26.986], [4.459, 3.007, 18.806], [2.583, 3.634, 26.986], [5.027, 7.136, 26.943], [1.152, 0.134, 25.451], [6.261, 7.221, 23.241], [7.464, 3.255, 21.69], [1.151, 3.634, 25.448], [2.482, 7.649, 18.991], [2.583, 0.134, 26.991], [2.291, 0.303, 21.122], [8.988, 5.388, 26.551], [8.886, 0.115, 20.168], [8.873, 6.307, 21.709], [10.282, 3.636, 26.919], [1.145, 2.087, 21.322], [10.279, 0.139, 26.919], [5.027, 3.638, 26.944], [6.878, -0.195, 20.215], [4.984, 1.891, 24.987], [0.622, 0.219, 23.329], [5.634, 0.68, 17.704], [10.622, 8.957, 22.55], [1.071, 3.649, 23.336], [2.266, 1.883, 25.172], [5.166, 1.176, 19.785], [1.151, 7.135, 25.448], [8.987, 8.888, 26.551], [3.73, 8.65, 23.088], [7.51, 5.39, 25.171], [1.88, 5.53, 17.486], [1.075, 5.131, 21.244], [7.841, 7.139, 26.985], [6.396, 3.64, 25.469], [10.236, 8.889, 24.963], [8.097, 8.401, 14.468], [6.232, -0.002, 23.368], [9.322, 6.873, 19.117], [3.031, 6.686, 17.766], [5.262, 0.844, 16.023], [8.739, 4.299, 20.218], [7.314, 3.134, 17.102], [8.269, 7.516, 15.999], [6.68, 0.744, 15.162], [3.544, 0.056, 19.613], [4.093, 10.028, 15.512], [3.738, 3.722, 23.116], [8.782, 1.543, 21.578], [7.295, 8.187, 17.209], [6.723, 2.961, 19.642], [0.541, 1.513, 17.029], [6.032, 1.794, 21.566], [6.969, 7.468, 20.318], [6.408, 5.019, 21.185], [6.605, 8.31, 13.094], [1.407, 9.535, 16.727], [2.067, 8.894, 21.953], [7.131, 5.272, 18.687], [9.713, 0.07, 15.08], [3.36, 7.617, 16.268], [4.827, 8.9, 21.536], [8.36, 3.457, 18.391], [5.327, 4.45, 19.478], [4.521, 5.905, 18.243], [5.546, 7.925, 14.792], [9.903, 7.732, 16.432], [9.057, 3.722, 22.886], [4.533, 2.311, 15.737], [10.516, 10.46, 16.729], [9.47, 10.022, 18.058], [8.124, 6.219, 20.077], [9.629, 4.308, 17.713]]}, "run_times": ["melt and quench of 2 cells with the learned potential PET-MAD, 64 runs (178 atoms): 2,289 to 5,426 s each on 4 vCPUs (AMD EPYC, Intel Xeon).", "r²SCAN relaxation, 127 runs (178 atoms): 216 to 880 s each on 16 vCPUs (AMD EPYC, Intel Xeon).", "HSE06 single point, 4 runs (178 atoms): 954 to 1,669 s each on 16 vCPUs (AMD EPYC, Intel Xeon)."]}